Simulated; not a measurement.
{"material": "amorphous Si₆₂Y₂₆B₁₂ oxide", "family": "silicate glasses and oxynitrides", "design": {"base": "Si", "second": "B", "second_percent": 12, "third": "Y", "third_percent": 26, "fourth": null, "fourth_percent": 0, "nitrogen": 0}, "nominal_atomic_percent": {"B": 4.27, "O": 64.41, "Si": 22.06, "Y": 9.25}, "method": "One cell of this glass, which learned potentials quenched from the melt and DFT then relaxed. One cell's values scatter about the glass's. Springs kept the hot anions from pairing. So fast a quench leaves more disorder than a real glass has, and the composition may really crystallise or unmix. VASP then calculated the cells in r²SCAN+rVV10 at one k-point, without spin. A cell counts as relaxed if no force is over 0.15 eV/Å. A learned potential proposes how the ions follow a strain or a field, and directions in which it slides are pinned. That can leave one cell's modulus a fifth too high. The moduli are Voigt's averages, an upper bound. Neighbours are counted within 1.32 times the cation's usual distance to its three nearest anions, and their means are over the cations. The mean bond length averages each kind of bond's median. The formation energy is from the elements' crystals and molecules, whose runs had their own cutoff and k-meshes, with no correction. The electrons' responses are plain r²SCAN's. The spectrum is of independent electrons on a finer mesh, with the empty bands raised by HSE06's shift. Tauc's line is fitted where α is 30,000 to 200,000 per cm, and no gap is given where it ends well below the cells' lowest transitions. The index is at 633 nm, from ε∞ in a finite field, with that spectrum's dispersion.", "check_against_measurements": {"summary": "Against measurements on dense films and bulk glasses of oxides and oxynitrides, this method's mean error, and its root-mean-square error in a change, were: density 1% low and 5% (45 cases); Young's modulus 18% low and 21% (29 cases); index 1% high and 3% (34 cases); dielectric constant κ 3% low and 37% (76 cases); Tauc gap 13% low and 23% (31 cases, and 1 with no value). Over amorphous materials of all sorts, they were 1% high and 2% for 50 bond lengths, and 1% high and 13% for 53 coordination numbers. No formation energy or thermal conductivity was compared.", "properties": {"density": {"bar": "met", "least_change_taken_as_resolved": "12%"}, "Young's modulus": {"bar": "missed, with an error in a change of 21% (23% among films), against a bar of 11% and 64% for predicting no change", "least_change_taken_as_resolved": "26%"}, "refractive index": {"bar": "missed, with an error in a change of 4.1% among films, against a bar of 3.5% and 19% for predicting no change", "least_change_taken_as_resolved": "7%"}, "dielectric constant κ": {"bar": "missed, with an error in a change of 37% (45% among films), against a bar of 15% and 90% for predicting no change", "least_change_taken_as_resolved": "57%"}, "Tauc gap": {"bar": "missed, with an error in a change of 23%, against a bar of 9% and 39% for predicting no change", "least_change_taken_as_resolved": "26%"}, "mean bond length": {"bar": "missed, with an error in a change of 2.7% among films, against a bar of 2% and 22% for predicting no change", "least_change_taken_as_resolved": "4%"}, "mean coordination number": {"bar": "missed, with an error in a change of 13% (15% among films), against a bar of 10% and 69% for predicting no change", "least_change_taken_as_resolved": "17%"}}}, "atoms_in_the_cell": {"B": 4, "O": 67, "Si": 23, "Y": 10}, "density_g_per_cm3": 3.054, "youngs_modulus_gpa": 53.263, "mean_coordination": 4.486, "mean_bond_length_angstrom": 1.859, "formation_energy_ev_per_atom": -3.137, "bulk_modulus_gpa": 42.176, "shear_modulus_gpa": 20.652, "failures": [], "structure_from_the_learned_potential": {"cubic_cell_side_angstrom": 11.294, "positions_angstrom": {"B": [[3.161, 1.32, 9.187], [6.268, 11.039, 5.751], [8.18, 10.346, 4.868], [2.032, 7.365, 2.019]], "O": [[2.001, 0.826, 8.602], [9.875, 3.332, 4.689], [4.401, 9.075, 2.084], [0.659, 5.278, 10.64], [8.923, 7.363, 8.564], [2.2, 7.862, 8.775], [8.119, 3.548, 2.572], [6.967, 2.726, 0.355], [8.177, 9.525, 3.776], [6.269, 5.398, 1.988], [1.244, 0.124, 3.811], [7.161, 2.457, 6.652], [3.152, 11.02, 0.98], [3.97, 2.153, 1.087], [0.411, 6.116, 8.255], [11.142, 1.624, 2.346], [6.102, 3.426, 4.013], [1.284, 4.413, 5.99], [2.776, 5.0, 9.016], [8.075, 10.585, 10.897], [5.169, 8.007, 4.331], [9.287, 2.736, 8.334], [2.619, 1.968, 6.312], [3.745, 8.892, 10.708], [4.05, 4.042, 6.405], [7.215, 10.043, 5.871], [9.611, 9.963, 1.516], [4.932, 4.082, 10.671], [1.974, 8.575, 1.341], [9.039, 0.097, 4.975], [2.648, 4.238, 0.75], [8.262, 1.039, 2.321], [9.485, 2.622, 0.496], [8.888, 5.983, 1.615], [5.797, 0.084, 1.221], [8.849, 10.054, 8.507], [7.204, 5.402, 10.922], [9.294, 5.344, 6.819], [9.475, 7.867, 5.994], [2.925, 7.153, 3.024], [0.957, 7.654, 6.27], [4.728, 7.098, 8.932], [6.334, 0.572, 4.692], [7.023, 7.813, 1.097], [4.013, 0.893, 3.203], [0.11, 9.374, 4.642], [7.754, 5.563, 4.134], [5.271, 11.265, 6.68], [3.921, 9.542, 8.155], [11.136, 8.788, 8.247], [0.787, 2.284, 11.257], [7.117, 6.891, 6.718], [6.781, 3.602, 9.044], [1.221, 6.349, 1.649], [4.376, 0.756, 8.961], [3.081, 2.428, 9.949], [6.238, 10.153, 9.002], [10.894, 6.818, 4.079], [0.564, 3.576, 8.656], [2.882, 9.375, 4.337], [1.809, 10.747, 6.301], [10.62, 0.005, 10.623], [9.889, 8.721, 10.545], [0.074, 1.408, 7.039], [2.911, 3.224, 4.205], [7.485, 1.066, 8.954], [0.156, 4.072, 1.71]], "Si": [[0.897, 7.61, 7.894], [3.887, 8.39, 3.511], [10.98, 7.853, 5.259], [1.579, 10.184, 4.798], [1.205, 5.0, 0.799], [1.184, 4.966, 9.12], [6.905, 4.559, 3.202], [4.402, 0.635, 1.64], [3.637, 3.245, 11.219], [7.668, 10.815, 9.316], [6.581, 3.947, 10.651], [8.154, 2.36, 1.414], [7.716, 2.487, 8.163], [1.572, 0.904, 6.986], [9.692, 8.708, 8.943], [2.601, 3.622, 5.775], [3.318, 9.392, 0.881], [9.714, 10.175, 11.229], [11.0, 2.572, 1.06], [4.962, 10.732, 8.208], [3.706, 8.282, 9.172], [7.422, 6.262, 1.053], [8.675, 6.757, 7.082]], "Y": [[4.715, 5.105, 8.296], [9.922, 5.122, 3.295], [2.073, 1.897, 2.761], [8.116, 2.149, 4.625], [7.245, 9.867, 1.66], [10.335, 11.057, 3.201], [7.18, 7.618, 4.757], [11.053, 1.676, 9.335], [4.781, 2.085, 5.064], [10.645, 3.749, 6.727]]}}, "structure_relaxed_by_dft": {"cubic_cell_side_angstrom": 11.295, "positions_angstrom": {"B": [[3.157, 1.325, 9.187], [6.27, 11.036, 5.751], [8.187, 10.35, 4.875], [2.036, 7.352, 2.031]], "O": [[1.997, 0.827, 8.605], [9.887, 3.312, 4.665], [4.403, 9.073, 2.094], [0.656, 5.273, 10.646], [8.932, 7.354, 8.56], [2.188, 7.882, 8.804], [8.111, 3.546, 2.571], [6.964, 2.728, 0.354], [8.178, 9.522, 3.78], [6.271, 5.408, 1.986], [1.246, 0.133, 3.828], [7.145, 2.445, 6.646], [3.143, 11.019, 0.993], [3.956, 2.152, 1.088], [0.404, 6.133, 8.27], [11.155, 1.593, 2.314], [6.103, 3.438, 4.02], [1.288, 4.419, 6.009], [2.77, 5.011, 9.014], [8.072, 10.583, 10.898], [5.17, 8.001, 4.352], [9.284, 2.732, 8.312], [2.63, 1.967, 6.321], [3.755, 8.905, 10.714], [4.06, 4.037, 6.424], [7.223, 10.044, 5.88], [9.614, 9.965, 1.519], [4.932, 4.078, 10.674], [1.976, 8.561, 1.343], [9.042, 0.104, 4.972], [2.651, 4.246, 0.746], [8.261, 1.035, 2.323], [9.484, 2.626, 0.499], [8.895, 5.967, 1.6], [5.795, 0.097, 1.219], [8.841, 10.051, 8.503], [7.196, 5.408, 10.921], [9.311, 5.338, 6.8], [9.488, 7.868, 5.997], [2.928, 7.151, 3.041], [0.968, 7.661, 6.281], [4.725, 7.117, 8.918], [6.347, 0.569, 4.688], [7.038, 7.827, 1.109], [4.016, 0.9, 3.213], [0.114, 9.37, 4.644], [7.768, 5.573, 4.126], [5.266, 11.268, 6.673], [3.901, 9.555, 8.151], [11.131, 8.802, 8.241], [0.781, 2.298, 11.221], [7.128, 6.881, 6.709], [6.791, 3.598, 9.044], [1.223, 6.33, 1.67], [4.375, 0.763, 8.954], [3.08, 2.433, 9.949], [6.229, 10.157, 8.993], [10.914, 6.804, 4.088], [0.556, 3.579, 8.646], [2.883, 9.378, 4.341], [1.812, 10.739, 6.312], [10.613, 0.014, 10.624], [9.888, 8.726, 10.541], [0.074, 1.406, 7.026], [2.912, 3.233, 4.218], [7.487, 1.065, 8.956], [0.166, 4.047, 1.714]], "Si": [[0.898, 7.623, 7.906], [3.891, 8.389, 3.524], [10.993, 7.849, 5.262], [1.582, 10.185, 4.806], [1.202, 4.994, 0.804], [1.174, 4.969, 9.121], [6.905, 4.569, 3.201], [4.395, 0.638, 1.646], [3.632, 3.246, 11.221], [7.662, 10.814, 9.317], [6.58, 3.95, 10.649], [8.15, 2.358, 1.411], [7.71, 2.482, 8.157], [1.577, 0.9, 6.987], [9.689, 8.708, 8.939], [2.608, 3.627, 5.791], [3.316, 9.39, 0.888], [9.714, 10.177, 11.232], [11.007, 2.557, 1.042], [4.952, 10.738, 8.201], [3.699, 8.298, 9.178], [7.426, 6.27, 1.049], [8.688, 6.749, 7.076]], "Y": [[4.712, 5.121, 8.293], [9.933, 5.123, 3.284], [2.071, 1.904, 2.784], [8.115, 2.152, 4.615], [7.245, 9.885, 1.675], [10.339, 11.053, 3.203], [7.182, 7.623, 4.758], [11.046, 1.677, 9.32], [4.793, 2.095, 5.078], [10.647, 3.726, 6.709]]}}, "run_times": ["melt and quench on the learned potential PET-MAD-S 1.6 (with VASP's single points, to correct its pressure), 6 runs (101 to 104 atoms): 5,390 to 8,286 s each on 4 vCPUs (AMD EPYC).", "r²SCAN+rVV10 relaxation in VASP, 6 runs (101 to 104 atoms): 286 to 1,042 s each on 16 vCPUs (AMD EPYC, Intel Xeon).", "r²SCAN response to a field in VASP, 4 runs (101 to 104 atoms): 1,178 to 2,266 s each on 16 vCPUs (AMD EPYC, Intel Xeon).", "r²SCAN response to a field in VASP (again, by damped steps, as the Born charges had missed their sum rule), 2 runs (101 atoms): 1,449 to 2,068 s each on 16 vCPUs (AMD EPYC, Intel Xeon).", "r²SCAN+rVV10 force constants in VASP, 4 runs (101 to 104 atoms): 749 to 894 s each on 16 vCPUs (AMD EPYC).", "r²SCAN+rVV10 elastic constants in VASP, with no result, 2 runs: 980 to 1,114 s each on 16 vCPUs (AMD EPYC).", "HSE06 levels in VASP, 4 runs (101 to 104 atoms): 202 to 273 s each on 16 vCPUs (AMD EPYC).", "r²SCAN optical spectrum in VASP, 4 runs (101 to 104 atoms): 653 to 842 s each on 16 vCPUs (AMD EPYC, Intel Xeon).", "r²SCAN+rVV10 elastic constants in VASP, 4 runs (101 to 104 atoms): 1,085 to 1,480 s each on 16 vCPUs (AMD EPYC, Intel Xeon)."]}